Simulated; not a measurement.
{"formula": "SrMg2Bi2", "space_group": "C2/m", "property": "electric field gradients and quadrupole couplings", "method": {"name": "r²SCAN+rVV10", "program": "dft", "known_error": "In our tests on 74 crystals, 83 quadrupole couplings of various elements lay typically 10% from the measured ones, and within 25% four times in five, though small ones can be far off."}, "notes": ["The gradients are for atoms at rest. Vzz is the tensor's principal value of largest size. A coupling is the size of eQVzz/h, for the isotope's tabulated quadrupole moment Q (Stone, IAEA, INDC(NDS)-0833, 2021, and for Bi arXiv:2503.19488). The gradients are calculated with harder PAW data than usual, which can change the gradients at elements other than Bi by about a tenth.", "Spin–orbit coupling is left out, which can move the gradients at and beside Bi. In our tests it moved some heavy elements' by next to nothing, and Bi's in Bi₂Se₃ by over half.", "The remaining notes are on the crystal's structure and ground state.", "Without spin–orbit coupling, the gap in r²SCAN+rVV10 of a compound of Pb, Bi or Po can be far wider than the real one, as it is in PbTe and Bi₂Te₃.", "With spin–orbit coupling a gap in r²SCAN+rVV10 is usually too narrow, so it needn't be nearer the real one than the gap without."], "values": {"sites": {"Sr": {"Vzz_1e21_V_per_m2": 4.53, "asymmetry": 0.72, "isotope": "87Sr", "quadrupole_coupling_size_MHz": 33.4, "highest_NQR_line_MHz": 5.33}, "Mg": {"Vzz_1e21_V_per_m2": -0.38, "asymmetry": 0.23, "isotope": "25Mg", "quadrupole_coupling_size_MHz": 1.83, "highest_NQR_line_MHz": 0.544}, "Bi": {"Vzz_1e21_V_per_m2": 14.1, "asymmetry": 0.36, "Vzz_axis": "at 83° to its shortest bond (to Mg)", "isotope": "209Bi", "quadrupole_coupling_size_MHz": 144, "highest_NQR_line_MHz": 23.8}}}, "structure": {"cell": {"a": 6.994, "b": 6.152, "c": 7.582, "beta": 105.36}, "sites": [["Sr", "2a", 0, 0, 0], ["Mg", "4h", 0, 0.246, 0.5], ["Bi", "4i", 0.3297, 0, 0.7481]], "relaxed_in": "r²SCAN+rVV10", "starting_structure": "a calculated one from the Alexandria database"}, "ground_state": {"method": "r²SCAN+rVV10", "program": "dft", "energy_above_hull_meV_per_atom": 89, "magnetic_order": "none"}, "notes_on_the_results": {"notes": ["By Löwdin's projections, Bi's p orbital along the axis of Vzz holds 1.47 electrons, and the two across it 1.53 each on average. These counts move charge from anions to cations, so they compare only between sites with like neighbours, and to about 0.03 electron. In our tests an imbalance of under 0.2 electron followed the gradient poorly.", "The remaining notes are on the crystal's structure and ground state.", "The crystal lies 89 meV per atom above another structure of this formula, one from the Materials Project in space group P-3m1."]}, "run_times": {"this_property": ["r²SCAN+rVV10 single point with electric field gradients (5 atoms, 252 k-points, 800 eV cutoff): 29 s on 4 vCPUs (Intel Xeon).", "r²SCAN+rVV10 single point (5 atoms, 252 k-points): 12 s on 4 vCPUs (Intel Xeon).", "Together these used 2.7 vCPU-minutes."]}}